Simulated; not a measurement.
{"series": "on α-cristobalite SiO₂(101) with 4.9 single silanols per nm²: first MCl₄ binds at O–H and loses Cl as HCl; and in this step H₂O replaces the grafted group's Cl with OH, releasing HCl", "what_changes": "the central atom M", "about": "These values are gathered from the members' own records, and the series may have further members that aren't given here. A pair of members is compared in the methods that have both. The methods disagree on it if two put it in opposite orders, each by more than any stated margin, and it's otherwise too close to tell if one is within that margin. Signs are counted likewise. A percentage is null where the mean size is within the margin. Agreement between methods doesn't show that they're right.", "quantities": [{"quantity": "the barrier from the lowest earlier minimum on the surface to the saddle, in eV", "methods_and_checks": ["Plane-wave PAW DFT on slabs in VASP 6.6.1, with no zero-point terms. A learned potential proposed the structures, r²SCAN+rVV10 converged them, and any other method is a single point on those. This sort of step missed our check against measurements. Against 4 measured apparent activation energies, of silanes with silica's OH and of water with Al–CH₃, with zero-point terms added, r²SCAN+rVV10 was off by 0.27 eV on average (31% of their mean size), and too low in 2. On the same structures the error was 0.26 eV (30%) in HSE06-D3(BJ), 0.28 eV (33%) in rev-vdW-DF2, 0.48 eV (56%) in RPBE. Of 5 differences over 0.3 eV between those cases, r²SCAN+rVV10 had the right sign in 3, and was off by 0.45 eV (55%) on average. One reference was measured in supercritical CO₂, and one is our slope through two measured rates. No barrier of a metal precursor, or on a nitride, was checked. As a rough test of energies, one molecule's ligand exchanges in r²SCAN+rVV10 released this share of a whole cycle's measured heat, which includes the film's condensation: 72% for Al₂O₃. These checks, and any counts of repeated searches, are from calculations in our DFT code, another code. On our DFT code's structures for 81 cases, VASP's barriers and energies differed from that code's by a mean 0.016 eV in r²SCAN+rVV10 (1.4% of their mean size), by 0.009 eV or less in HSE06-D3(BJ) and RPBE (under 1%), and by 0.031 eV in rev-vdW-DF2 (3%). In the 38 quickest of 64 cases that were repeated whole, r²SCAN+rVV10's values differed by a median 0.013 eV (1%). But three of those searches ended with another path or site, and had values up to fourfold, or 1.5 eV, apart. RPBE has no dispersion term, so can put a state that dispersion binds, as it does a large adsorbed molecule, far too high. The methods' agreement is therefore also counted without it. A value “on a cluster” is a hybrid's on the slab, corrected to the named method on a cluster that is cut from it, and so isn't independent of that hybrid's."], "members": [{"member": "Ge", "r²SCAN+rVV10": 0.76, "CCSD(T) on a cluster": 1.12, "HSE06-D3(BJ)": 0.92, "rev-vdW-DF2": 0.8, "RPBE": 1.17, "ωB97M-V on a cluster": 1.01}, {"member": "Sn", "r²SCAN+rVV10": 1.01, "CCSD(T) on a cluster": 1.05, "HSE06-D3(BJ)": 1.01, "rev-vdW-DF2": 0.91, "RPBE": 0.9, "ωB97M-V on a cluster": 1.1}], "agreement": {"margin": 0.03, "all methods but CCSD(T) on a cluster and RPBE and ωB97M-V on a cluster": {"on_each_member's_sign": {"agree": 2, "disagree": 0}, "on_each_pair's_order": {"agree": 1, "disagree": 0}}, "all methods": {"on_each_member's_sign": {"agree": 2, "disagree": 0}, "on_each_pair's_order": {"agree": 0, "disagree": 1}}, "HSE06-D3(BJ) against r²SCAN+rVV10": {"on_each_member's_sign": {"agree": 2, "disagree": 0}, "on_each_pair's_order": {"agree": 1, "disagree": 0}, "mean_difference": 0.08, "mean_absolute_difference_as_percent_of_the_mean_size": 9.0, "mean_absolute_difference_in_changes_between_members_as_percent_of_their_mean_size": 64.0}, "rev-vdW-DF2 against r²SCAN+rVV10": {"on_each_member's_sign": {"agree": 2, "disagree": 0}, "on_each_pair's_order": {"agree": 1, "disagree": 0}, "mean_difference": -0.03, "mean_absolute_difference_as_percent_of_the_mean_size": 7.9, "mean_absolute_difference_in_changes_between_members_as_percent_of_their_mean_size": 56.0}, "CCSD(T) on a cluster against r²SCAN+rVV10": {"on_each_member's_sign": {"agree": 2, "disagree": 0}, "on_each_pair's_order": {"agree": 0, "disagree": 1}, "mean_difference": 0.2, "mean_absolute_difference_as_percent_of_the_mean_size": 22.6, "mean_absolute_difference_in_changes_between_members_as_percent_of_their_mean_size": 128.0}, "RPBE against r²SCAN+rVV10": {"on_each_member's_sign": {"agree": 2, "disagree": 0}, "on_each_pair's_order": {"agree": 0, "disagree": 1}, "mean_difference": 0.15, "mean_absolute_difference_as_percent_of_the_mean_size": 29.4, "mean_absolute_difference_in_changes_between_members_as_percent_of_their_mean_size": 208.0}, "ωB97M-V on a cluster against r²SCAN+rVV10": {"on_each_member's_sign": {"agree": 2, "disagree": 0}, "on_each_pair's_order": {"agree": 1, "disagree": 0}, "mean_difference": 0.17, "mean_absolute_difference_as_percent_of_the_mean_size": 19.2, "mean_absolute_difference_in_changes_between_members_as_percent_of_their_mean_size": 64.0}}}, {"quantity": "the largest rise on the whole way from the reactants to the products, any desorption included, in eV", "methods_and_checks": ["Plane-wave PAW DFT on slabs in VASP 6.6.1, with no zero-point terms. A learned potential proposed the structures, r²SCAN+rVV10 converged them, and any other method is a single point on those. This sort of step missed our check against measurements. Against 4 measured apparent activation energies, of silanes with silica's OH and of water with Al–CH₃, with zero-point terms added, r²SCAN+rVV10 was off by 0.27 eV on average (31% of their mean size), and too low in 2. On the same structures the error was 0.26 eV (30%) in HSE06-D3(BJ), 0.28 eV (33%) in rev-vdW-DF2, 0.48 eV (56%) in RPBE. Of 5 differences over 0.3 eV between those cases, r²SCAN+rVV10 had the right sign in 3, and was off by 0.45 eV (55%) on average. One reference was measured in supercritical CO₂, and one is our slope through two measured rates. No barrier of a metal precursor, or on a nitride, was checked. As a rough test of energies, one molecule's ligand exchanges in r²SCAN+rVV10 released this share of a whole cycle's measured heat, which includes the film's condensation: 72% for Al₂O₃. These checks, and any counts of repeated searches, are from calculations in our DFT code, another code. On our DFT code's structures for 81 cases, VASP's barriers and energies differed from that code's by a mean 0.016 eV in r²SCAN+rVV10 (1.4% of their mean size), by 0.009 eV or less in HSE06-D3(BJ) and RPBE (under 1%), and by 0.031 eV in rev-vdW-DF2 (3%). In the 38 quickest of 64 cases that were repeated whole, r²SCAN+rVV10's values differed by a median 0.013 eV (1%). But three of those searches ended with another path or site, and had values up to fourfold, or 1.5 eV, apart. RPBE has no dispersion term, so can put a state that dispersion binds, as it does a large adsorbed molecule, far too high. The methods' agreement is therefore also counted without it. A value “on a cluster” is a hybrid's on the slab, corrected to the named method on a cluster that is cut from it, and so isn't independent of that hybrid's."], "members": [{"member": "Ge", "r²SCAN+rVV10": 0.76, "CCSD(T) on a cluster": 1.12, "HSE06-D3(BJ)": 0.92, "rev-vdW-DF2": 0.8, "RPBE": 1.17, "ωB97M-V on a cluster": 1.01}, {"member": "Sn", "r²SCAN+rVV10": 1.47, "CCSD(T) on a cluster": 1.31, "HSE06-D3(BJ)": 1.4, "rev-vdW-DF2": 1.3, "RPBE": 0.9, "ωB97M-V on a cluster": 1.42}], "agreement": {"margin": 0.03, "all methods but CCSD(T) on a cluster and RPBE and ωB97M-V on a cluster": {"on_each_member's_sign": {"agree": 2, "disagree": 0}, "on_each_pair's_order": {"agree": 1, "disagree": 0}}, "all methods": {"on_each_member's_sign": {"agree": 2, "disagree": 0}, "on_each_pair's_order": {"agree": 0, "disagree": 1}}, "HSE06-D3(BJ) against r²SCAN+rVV10": {"on_each_member's_sign": {"agree": 2, "disagree": 0}, "on_each_pair's_order": {"agree": 1, "disagree": 0}, "mean_difference": 0.045, "mean_absolute_difference_as_percent_of_the_mean_size": 10.3, "mean_absolute_difference_in_changes_between_members_as_percent_of_their_mean_size": 32.4}, "rev-vdW-DF2 against r²SCAN+rVV10": {"on_each_member's_sign": {"agree": 2, "disagree": 0}, "on_each_pair's_order": {"agree": 1, "disagree": 0}, "mean_difference": -0.065, "mean_absolute_difference_as_percent_of_the_mean_size": 9.4, "mean_absolute_difference_in_changes_between_members_as_percent_of_their_mean_size": 29.6}, "CCSD(T) on a cluster against r²SCAN+rVV10": {"on_each_member's_sign": {"agree": 2, "disagree": 0}, "on_each_pair's_order": {"agree": 1, "disagree": 0}, "mean_difference": 0.1, "mean_absolute_difference_as_percent_of_the_mean_size": 23.3, "mean_absolute_difference_in_changes_between_members_as_percent_of_their_mean_size": 73.2}, "RPBE against r²SCAN+rVV10": {"on_each_member's_sign": {"agree": 2, "disagree": 0}, "on_each_pair's_order": {"agree": 0, "disagree": 1}, "mean_difference": -0.08, "mean_absolute_difference_as_percent_of_the_mean_size": 43.9, "mean_absolute_difference_in_changes_between_members_as_percent_of_their_mean_size": 138.0}, "ωB97M-V on a cluster against r²SCAN+rVV10": {"on_each_member's_sign": {"agree": 2, "disagree": 0}, "on_each_pair's_order": {"agree": 1, "disagree": 0}, "mean_difference": 0.1, "mean_absolute_difference_as_percent_of_the_mean_size": 13.5, "mean_absolute_difference_in_changes_between_members_as_percent_of_their_mean_size": 42.3}}}, {"quantity": "the saddle's energy from the gas, in eV", "methods_and_checks": ["Plane-wave PAW DFT on slabs in VASP 6.6.1, with no zero-point terms. A learned potential proposed the structures, r²SCAN+rVV10 converged them, and any other method is a single point on those. This sort of step missed our check against measurements. Against 4 measured apparent activation energies, of silanes with silica's OH and of water with Al–CH₃, with zero-point terms added, r²SCAN+rVV10 was off by 0.27 eV on average (31% of their mean size), and too low in 2. On the same structures the error was 0.26 eV (30%) in HSE06-D3(BJ), 0.28 eV (33%) in rev-vdW-DF2, 0.48 eV (56%) in RPBE. Of 5 differences over 0.3 eV between those cases, r²SCAN+rVV10 had the right sign in 3, and was off by 0.45 eV (55%) on average. One reference was measured in supercritical CO₂, and one is our slope through two measured rates. No barrier of a metal precursor, or on a nitride, was checked. As a rough test of energies, one molecule's ligand exchanges in r²SCAN+rVV10 released this share of a whole cycle's measured heat, which includes the film's condensation: 72% for Al₂O₃. These checks, and any counts of repeated searches, are from calculations in our DFT code, another code. On our DFT code's structures for 81 cases, VASP's barriers and energies differed from that code's by a mean 0.016 eV in r²SCAN+rVV10 (1.4% of their mean size), by 0.009 eV or less in HSE06-D3(BJ) and RPBE (under 1%), and by 0.031 eV in rev-vdW-DF2 (3%). In the 38 quickest of 64 cases that were repeated whole, r²SCAN+rVV10's values differed by a median 0.013 eV (1%). But three of those searches ended with another path or site, and had values up to fourfold, or 1.5 eV, apart. RPBE has no dispersion term, so can put a state that dispersion binds, as it does a large adsorbed molecule, far too high. The methods' agreement is therefore also counted without it. A value “on a cluster” is a hybrid's on the slab, corrected to the named method on a cluster that is cut from it, and so isn't independent of that hybrid's."], "members": [{"member": "Ge", "r²SCAN+rVV10": 0.02, "CCSD(T) on a cluster": 0.39, "HSE06-D3(BJ)": 0.19, "rev-vdW-DF2": 0.12, "RPBE": 0.78, "ωB97M-V on a cluster": 0.28}, {"member": "Sn", "r²SCAN+rVV10": -0.07, "CCSD(T) on a cluster": 0.05, "HSE06-D3(BJ)": -0.03, "rev-vdW-DF2": -0.06, "RPBE": 0.25, "ωB97M-V on a cluster": 0.08}], "agreement": {"margin": 0.03, "all methods but CCSD(T) on a cluster and RPBE and ωB97M-V on a cluster": {"on_each_member's_sign": {"agree": 0, "disagree": 0, "too_close_to_tell": 2}, "on_each_pair's_order": {"agree": 1, "disagree": 0}}, "all methods": {"on_each_member's_sign": {"agree": 0, "disagree": 1, "too_close_to_tell": 1}, "on_each_pair's_order": {"agree": 1, "disagree": 0}}, "HSE06-D3(BJ) against r²SCAN+rVV10": {"on_each_member's_sign": {"agree": 0, "disagree": 0, "too_close_to_tell": 2}, "on_each_pair's_order": {"agree": 1, "disagree": 0}, "mean_difference": 0.105, "mean_absolute_difference_as_percent_of_the_mean_size": 233.3, "mean_absolute_difference_in_changes_between_members_as_percent_of_their_mean_size": 144.4}, "rev-vdW-DF2 against r²SCAN+rVV10": {"on_each_member's_sign": {"agree": 1, "disagree": 0, "too_close_to_tell": 1}, "on_each_pair's_order": {"agree": 1, "disagree": 0}, "mean_difference": 0.055, "mean_absolute_difference_as_percent_of_the_mean_size": 122.2, "mean_absolute_difference_in_changes_between_members_as_percent_of_their_mean_size": 100.0}, "CCSD(T) on a cluster against r²SCAN+rVV10": {"on_each_member's_sign": {"agree": 0, "disagree": 1, "too_close_to_tell": 1}, "on_each_pair's_order": {"agree": 1, "disagree": 0}, "mean_difference": 0.245, "mean_absolute_difference_as_percent_of_the_mean_size": 544.4, "mean_absolute_difference_in_changes_between_members_as_percent_of_their_mean_size": 277.8}, "RPBE against r²SCAN+rVV10": {"on_each_member's_sign": {"agree": 0, "disagree": 1, "too_close_to_tell": 1}, "on_each_pair's_order": {"agree": 1, "disagree": 0}, "mean_difference": 0.54, "mean_absolute_difference_as_percent_of_the_mean_size": 1200.0, "mean_absolute_difference_in_changes_between_members_as_percent_of_their_mean_size": 488.9}, "ωB97M-V on a cluster against r²SCAN+rVV10": {"on_each_member's_sign": {"agree": 0, "disagree": 1, "too_close_to_tell": 1}, "on_each_pair's_order": {"agree": 1, "disagree": 0}, "mean_difference": 0.205, "mean_absolute_difference_as_percent_of_the_mean_size": 455.6, "mean_absolute_difference_in_changes_between_members_as_percent_of_their_mean_size": 122.2}}}, {"quantity": "the adsorption energy, in eV", "methods_and_checks": ["Plane-wave PAW DFT on slabs in VASP 6.6.1, with no zero-point terms. A learned potential proposed the structures, r²SCAN+rVV10 converged them, and any other method is a single point on those. This sort of step missed our check against measurements. Against 4 measured apparent activation energies, of silanes with silica's OH and of water with Al–CH₃, with zero-point terms added, r²SCAN+rVV10 was off by 0.27 eV on average (31% of their mean size), and too low in 2. On the same structures the error was 0.26 eV (30%) in HSE06-D3(BJ), 0.28 eV (33%) in rev-vdW-DF2, 0.48 eV (56%) in RPBE. Of 5 differences over 0.3 eV between those cases, r²SCAN+rVV10 had the right sign in 3, and was off by 0.45 eV (55%) on average. One reference was measured in supercritical CO₂, and one is our slope through two measured rates. No barrier of a metal precursor, or on a nitride, was checked. As a rough test of energies, one molecule's ligand exchanges in r²SCAN+rVV10 released this share of a whole cycle's measured heat, which includes the film's condensation: 72% for Al₂O₃. These checks, and any counts of repeated searches, are from calculations in our DFT code, another code. On our DFT code's structures for 81 cases, VASP's barriers and energies differed from that code's by a mean 0.016 eV in r²SCAN+rVV10 (1.4% of their mean size), by 0.009 eV or less in HSE06-D3(BJ) and RPBE (under 1%), and by 0.031 eV in rev-vdW-DF2 (3%). In the 38 quickest of 64 cases that were repeated whole, r²SCAN+rVV10's values differed by a median 0.013 eV (1%). But three of those searches ended with another path or site, and had values up to fourfold, or 1.5 eV, apart. RPBE has no dispersion term, so can put a state that dispersion binds, as it does a large adsorbed molecule, far too high. The methods' agreement is therefore also counted without it. A value “on a cluster” is a hybrid's on the slab, corrected to the named method on a cluster that is cut from it, and so isn't independent of that hybrid's."], "members": [{"member": "Ge", "r²SCAN+rVV10": -0.74, "CCSD(T) on a cluster": -0.73, "HSE06-D3(BJ)": -0.73, "rev-vdW-DF2": -0.69, "RPBE": -0.39, "ωB97M-V on a cluster": -0.73}, {"member": "Sn", "r²SCAN+rVV10": -1.09, "CCSD(T) on a cluster": -1.0, "HSE06-D3(BJ)": -1.03, "rev-vdW-DF2": -0.97, "RPBE": -0.65, "ωB97M-V on a cluster": -1.02}], "agreement": {"margin": 0.03, "all methods but CCSD(T) on a cluster and RPBE and ωB97M-V on a cluster": {"on_each_member's_sign": {"agree": 2, "disagree": 0}, "on_each_pair's_order": {"agree": 1, "disagree": 0}}, "all methods": {"on_each_member's_sign": {"agree": 2, "disagree": 0}, "on_each_pair's_order": {"agree": 1, "disagree": 0}}, "HSE06-D3(BJ) against r²SCAN+rVV10": {"on_each_member's_sign": {"agree": 2, "disagree": 0}, "on_each_pair's_order": {"agree": 1, "disagree": 0}, "mean_difference": 0.035, "mean_absolute_difference_as_percent_of_the_mean_size": 3.8, "mean_absolute_difference_in_changes_between_members_as_percent_of_their_mean_size": 14.3}, "rev-vdW-DF2 against r²SCAN+rVV10": {"on_each_member's_sign": {"agree": 2, "disagree": 0}, "on_each_pair's_order": {"agree": 1, "disagree": 0}, "mean_difference": 0.085, "mean_absolute_difference_as_percent_of_the_mean_size": 9.3, "mean_absolute_difference_in_changes_between_members_as_percent_of_their_mean_size": 20.0}, "CCSD(T) on a cluster against r²SCAN+rVV10": {"on_each_member's_sign": {"agree": 2, "disagree": 0}, "on_each_pair's_order": {"agree": 1, "disagree": 0}, "mean_difference": 0.05, "mean_absolute_difference_as_percent_of_the_mean_size": 5.5, "mean_absolute_difference_in_changes_between_members_as_percent_of_their_mean_size": 22.9}, "RPBE against r²SCAN+rVV10": {"on_each_member's_sign": {"agree": 2, "disagree": 0}, "on_each_pair's_order": {"agree": 1, "disagree": 0}, "mean_difference": 0.395, "mean_absolute_difference_as_percent_of_the_mean_size": 43.2, "mean_absolute_difference_in_changes_between_members_as_percent_of_their_mean_size": 25.7}, "ωB97M-V on a cluster against r²SCAN+rVV10": {"on_each_member's_sign": {"agree": 2, "disagree": 0}, "on_each_pair's_order": {"agree": 1, "disagree": 0}, "mean_difference": 0.04, "mean_absolute_difference_as_percent_of_the_mean_size": 4.4, "mean_absolute_difference_in_changes_between_members_as_percent_of_their_mean_size": 17.1}}}, {"quantity": "the reaction energy, in eV", "methods_and_checks": ["Plane-wave PAW DFT on slabs in VASP 6.6.1, with no zero-point terms. A learned potential proposed the structures, r²SCAN+rVV10 converged them, and any other method is a single point on those. This sort of step missed our check against measurements. Against 4 measured apparent activation energies, of silanes with silica's OH and of water with Al–CH₃, with zero-point terms added, r²SCAN+rVV10 was off by 0.27 eV on average (31% of their mean size), and too low in 2. On the same structures the error was 0.26 eV (30%) in HSE06-D3(BJ), 0.28 eV (33%) in rev-vdW-DF2, 0.48 eV (56%) in RPBE. Of 5 differences over 0.3 eV between those cases, r²SCAN+rVV10 had the right sign in 3, and was off by 0.45 eV (55%) on average. One reference was measured in supercritical CO₂, and one is our slope through two measured rates. No barrier of a metal precursor, or on a nitride, was checked. As a rough test of energies, one molecule's ligand exchanges in r²SCAN+rVV10 released this share of a whole cycle's measured heat, which includes the film's condensation: 72% for Al₂O₃. These checks, and any counts of repeated searches, are from calculations in our DFT code, another code. On our DFT code's structures for 81 cases, VASP's barriers and energies differed from that code's by a mean 0.016 eV in r²SCAN+rVV10 (1.4% of their mean size), by 0.009 eV or less in HSE06-D3(BJ) and RPBE (under 1%), and by 0.031 eV in rev-vdW-DF2 (3%). In the 38 quickest of 64 cases that were repeated whole, r²SCAN+rVV10's values differed by a median 0.013 eV (1%). But three of those searches ended with another path or site, and had values up to fourfold, or 1.5 eV, apart. RPBE has no dispersion term, so can put a state that dispersion binds, as it does a large adsorbed molecule, far too high. The methods' agreement is therefore also counted without it. A value “on a cluster” is a hybrid's on the slab, corrected to the named method on a cluster that is cut from it, and so isn't independent of that hybrid's."], "members": [{"member": "Ge", "r²SCAN+rVV10": 0.04, "CCSD(T) on a cluster": 0.03, "HSE06-D3(BJ)": 0.11, "rev-vdW-DF2": 0.08, "RPBE": 0.11, "ωB97M-V on a cluster": 0.07}, {"member": "Sn", "r²SCAN+rVV10": 0.38, "CCSD(T) on a cluster": 0.31, "HSE06-D3(BJ)": 0.36, "rev-vdW-DF2": 0.33, "RPBE": 0.18, "ωB97M-V on a cluster": 0.41}], "agreement": {"margin": 0.03, "all methods but CCSD(T) on a cluster and RPBE and ωB97M-V on a cluster": {"on_each_member's_sign": {"agree": 2, "disagree": 0}, "on_each_pair's_order": {"agree": 1, "disagree": 0}}, "all methods": {"on_each_member's_sign": {"agree": 1, "disagree": 0, "too_close_to_tell": 1}, "on_each_pair's_order": {"agree": 1, "disagree": 0}}, "HSE06-D3(BJ) against r²SCAN+rVV10": {"on_each_member's_sign": {"agree": 2, "disagree": 0}, "on_each_pair's_order": {"agree": 1, "disagree": 0}, "mean_difference": 0.025, "mean_absolute_difference_as_percent_of_the_mean_size": 21.4, "mean_absolute_difference_in_changes_between_members_as_percent_of_their_mean_size": 26.5}, "rev-vdW-DF2 against r²SCAN+rVV10": {"on_each_member's_sign": {"agree": 2, "disagree": 0}, "on_each_pair's_order": {"agree": 1, "disagree": 0}, "mean_difference": -0.005, "mean_absolute_difference_as_percent_of_the_mean_size": 21.4, "mean_absolute_difference_in_changes_between_members_as_percent_of_their_mean_size": 26.5}, "CCSD(T) on a cluster against r²SCAN+rVV10": {"on_each_member's_sign": {"agree": 1, "disagree": 0, "too_close_to_tell": 1}, "on_each_pair's_order": {"agree": 1, "disagree": 0}, "mean_difference": -0.04, "mean_absolute_difference_as_percent_of_the_mean_size": 19.0, "mean_absolute_difference_in_changes_between_members_as_percent_of_their_mean_size": 17.6}, "RPBE against r²SCAN+rVV10": {"on_each_member's_sign": {"agree": 2, "disagree": 0}, "on_each_pair's_order": {"agree": 1, "disagree": 0}, "mean_difference": -0.065, "mean_absolute_difference_as_percent_of_the_mean_size": 64.3, "mean_absolute_difference_in_changes_between_members_as_percent_of_their_mean_size": 79.4}, "ωB97M-V on a cluster against r²SCAN+rVV10": {"on_each_member's_sign": {"agree": 2, "disagree": 0}, "on_each_pair's_order": {"agree": 1, "disagree": 0}, "mean_difference": 0.03, "mean_absolute_difference_as_percent_of_the_mean_size": 14.3, "mean_absolute_difference_in_changes_between_members_as_percent_of_their_mean_size": 0.0}}}]}